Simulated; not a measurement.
{"formula": "GdGaO3", "space_group": "R-3c", "property": "Bader charges", "method": {"name": "r²SCAN, with Bader's analysis of the density", "program": "our DFT code", "known_error": "In our tests on over 100 crystals, our DFT code's and VASP's mean charges of an element differed by 0.01 e in the median, and by about 0.3 e at most, in perchlorates, where our DFT code's match a calculation with all the electrons."}, "notes": ["A Bader charge is not an oxidation state: in a salt it's usually smaller, and in an alloy it also counts how the atoms share the space.", "Our own script averages the atoms' charges, and gives any maximum of the density on a bond between two like atoms of a non-metal or metalloid to those atoms.", "The remaining notes are on the crystal's structure and ground state.", "The gap in r²SCAN is typically 20 to 30% too narrow, by our tests.", "r²SCAN can choose the wrong magnetic order, or give one to a crystal that really has none."], "caution": "The crystal's structure or ground state is in some doubt; see the notes after the results.", "structure": {"cell": {"a": 5.455, "c": 12.976}, "sites": [["Gd", "6a", 0, 0, 0.25], ["Ga", "6b", 0, 0, 0], ["O", "18e", 0.4154, 0, 0.25]], "relaxed_in": "r²SCAN", "starting_structure": "a calculated one from the Alexandria database"}, "values": {"mean_charges_e": {"Gd": 2.16, "Ga": 2.01, "O": -1.39}, "mean_basin_volumes_Å3": {"Gd": 14.2, "Ga": 6.6, "O": 11.7}}, "ground_state": {"method": "r²SCAN", "program": "our DFT code", "energy_above_hull_meV_per_atom": 63, "magnetic_order": "antiferromagnetic"}, "notes_on_the_results": {"notes": ["The remaining notes are on the crystal's structure and ground state.", "Another structure of this formula, one from the Materials Project in space group Pnma, lies 38 meV per atom below the crystal."]}, "run_times": {"this_property": ["Our DFT code, r²SCAN single point with Bader charges (10 atoms, 7×7×7 k-mesh, spin-polarised): 50 s on 4 vCPUs (AMD EPYC)."]}}